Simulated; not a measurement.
{"formula": "Y3Pt2Zn", "space_group": "P4/mmm", "property": "Bader charges", "method": {"name": "r²SCAN, with Bader's analysis of the density", "program": "our DFT code", "known_error": "In our tests on over 100 crystals, our DFT code's and VASP's mean charges of an element differed by 0.01 e in the median, and by about 0.3 e at most, in perchlorates, where our DFT code's match a calculation with all the electrons."}, "notes": ["Sites are numbered by element in the order of the structure's list, and are given only where an element's atoms differ by 0.05 e or more.", "A Bader charge is not an oxidation state: in a salt it's usually smaller, and in an alloy it also counts how the atoms share the space.", "Our own script averages the atoms' charges, and gives any maximum of the density on a bond between two like atoms of a non-metal or metalloid to those atoms.", "Electrons between the atoms, as in an electride, count as an atom's unless the density has a maximum there.", "The values leave out spin–orbit coupling."], "values": {"mean_charges_e": {"Y": 1.67, "Pt": -1.89, "Zn": -1.23}, "charges_of_unlike_sites_e": {"Y1": 1.75, "Y2": 1.63}, "mean_basin_volumes_Å3": {"Y": 15.3, "Pt": 28.9, "Zn": 25.5}}, "structure": {"cell": {"a": 3.537, "c": 10.32}, "sites": [["Y", "1a", 0, 0, 0], ["Y", "2g", 0, 0, 0.3266], ["Pt", "2h", 0.5, 0.5, 0.166], ["Zn", "1d", 0.5, 0.5, 0.5]], "relaxed_in": "r²SCAN", "starting_structure": "a calculated one from the Alexandria database"}, "ground_state": {"method": "r²SCAN", "program": "our DFT code", "energy_above_hull_meV_per_atom": 47, "magnetic_order": "none"}, "run_times": {"this_property": ["Our DFT code, r²SCAN single point with Bader charges (6 atoms, 726 k-points): 14 s on 4 vCPUs (AMD EPYC)."]}}